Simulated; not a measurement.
{"material": "amorphous Si₉₀Mg₁₀ oxynitride with 16% N", "nominal_atomic_percent": {"Mg": 3.62, "N": 10.2, "O": 53.56, "Si": 32.62}, "how_its_cells_were_made": "The learned potential PET-MAD-S 1.6 cooled 6 melts of about 98 atoms (starting temperature 3700 to 4300 K) at 82 to 95 K/ps, with its pressure corrected to DFT's, to 45% of their starting temperature, and then to 300 K in a few ps. VASP, in r²SCAN+rVV10 without spin, then relaxed each glass's atoms and volume at 0 K. Springs kept the hot anions from pairing. So fast a quench leaves more disorder than a real glass has, and the composition may really crystallise or unmix.", "cell": "Number 2 of 6. One cell's values scatter about the glass's.", "atoms_in_the_cell": {"Mg": 3, "N": 10, "O": 52, "Si": 32}, "structure": {"method": "A learned potential's quench, last relaxed in r²SCAN+rVV10 by our DFT code.", "cubic_cell_side_angstrom": 10.817, "positions_angstrom": {"Mg": [[0.2, 10.61, 3.72], [2.11, 9.99, 6.04], [9.18, 7.96, 9.47]], "N": [[5.05, 6.97, 3.26], [2.01, 3.04, 8.26], [3.19, 1.11, 1.49], [0.66, 5.03, 9.92], [2.34, 3.04, 5.38], [8.78, 6.04, 10.3], [2.45, 7.47, 9.51], [7.3, 8.54, 10.8], [4.58, 1.64, 4.06], [2.25, 0.76, 4.16]], "O": [[7.01, 6.08, 1.64], [4.61, 5.06, 1.18], [0.22, 4.18, 6.32], [10.61, 7.54, 3.01], [0.69, 9.8, 2.07], [4.14, 9.77, 2.69], [4.85, 8.61, 9.42], [4.01, 7.75, 0.99], [7.12, 1.69, 3.17], [2.33, 5.33, 7.1], [1.27, 6.5, 5.0], [5.69, 3.61, 9.93], [6.94, 10.18, 8.86], [9.66, 8.71, 0.66], [9.01, 0.18, 4.36], [5.95, 6.19, 10.09], [0.39, 1.42, 0.84], [4.59, 2.75, 7.67], [5.69, 0.02, 6.78], [0.17, 7.43, 8.86], [1.31, 9.9, 8.27], [6.27, 5.73, 5.24], [3.46, 4.95, 9.67], [9.39, 4.25, 8.34], [7.9, 10.05, 2.26], [3.89, 9.77, 5.28], [3.9, 6.66, 5.63], [3.09, 0.96, 6.8], [2.23, 3.14, 0.16], [0.82, 9.13, 4.85], [8.27, 0.23, 6.68], [5.37, 10.65, 0.13], [5.85, 4.1, 3.09], [6.5, 3.11, 5.34], [3.57, 1.15, 9.51], [6.94, 1.88, 8.33], [8.53, 4.87, 5.93], [2.11, 8.0, 6.91], [9.54, 9.56, 8.57], [8.82, 0.41, 0.19], [10.68, 1.77, 4.56], [2.89, 9.8, 10.69], [1.45, 2.91, 2.69], [2.44, 7.81, 3.15], [9.51, 3.14, 10.62], [10.53, 1.15, 9.13], [9.09, 2.46, 6.4], [10.76, 0.32, 6.62], [6.4, 10.29, 4.34], [6.54, 4.43, 7.57], [0.87, 7.28, 0.75], [5.96, 8.25, 5.72]], "Si": [[9.48, 1.01, 5.8], [7.59, 0.16, 3.54], [6.95, 4.53, 6.0], [1.05, 6.67, 10.11], [1.73, 3.86, 6.75], [0.11, 8.4, 1.65], [4.91, 4.97, 10.41], [7.01, 0.41, 7.63], [2.41, 6.59, 6.13], [9.69, 4.64, 9.89], [5.99, 2.66, 3.86], [1.05, 7.78, 4.02], [1.31, 2.3, 4.18], [7.31, 6.62, 0.12], [6.09, 9.48, 9.99], [3.29, 1.91, 8.14], [2.07, 4.06, 9.68], [3.79, 0.31, 0.08], [3.91, 8.12, 2.58], [1.51, 8.3, 8.38], [3.34, 1.62, 5.27], [1.78, 2.13, 1.29], [3.6, 0.47, 3.05], [5.45, 9.8, 5.55], [3.57, 8.36, 10.39], [9.96, 1.55, 10.61], [5.98, 3.16, 8.4], [5.63, 5.55, 2.35], [9.53, 3.94, 6.78], [5.32, 6.97, 4.96], [8.4, 9.74, 0.77], [10.6, 10.64, 8.19]]}}, "density": {"method": "The volume that VASP's r²SCAN+rVV10 gave after the learned potential's quench.", "known_error": "It was 4% from the measured density (root mean square) in 45 oxide glasses and dense films.", "g_per_cm3": 2.55}, "thermal_conductivity": {"method": "Calculated by the harmonic theory of Allen and Feldman, in r²SCAN+rVV10 without spin, by our plane-wave PAW DFT code. That relaxed the cell's atoms again at its volume, to 0.003 eV/Å, and found its force constants by perturbation theory, at 500 eV and Γ. They were interpolated to 4×4×4 wavevectors, with the long-ranged forces of the Born charges. A mode's diffusivity sums its couplings to the others by the heat flux, and we gave that sum's delta function a Gaussian's standard deviation of 1.6 meV, which is four spacings of the lower half of the modes. The modes have Bose–Einstein statistics, and the structure is frozen at every temperature. Anharmonicity, the long free paths of sound waves, any electrons' heat and a film's interfaces are left out.", "known_error": "It usually reads low, and it failed its check on films. For about 55 bulk oxide glasses at room temperature, it gave a median 0.8 of the measured value, and 0.65 to 1.1 for eight in ten. About a quarter of those were measured as diffusivities, which we multiplied by our own heat capacities. For 19 oxide and nitride films the median was 0.8 too, but that range was 0.5 to 1.6, and it predicted the changes between one laboratory's films no better than assuming none. In–Zn and In–Ga–Zn oxides read 0.45 to 0.75, and no oxide of Hf or Zr could be checked. Other temperatures are nearly unchecked, and the cold values can be much lower still, as Si₃N₄'s was at 100 K.", "at_300_k_w_per_m_k": 1.04, "along_x_y_and_z_at_300_k_w_per_m_k": [0.92, 1.04, 1.15], "by_temperature_w_per_m_k": {"100 K": 0.456, "150 K": 0.676, "200 K": 0.835, "250 K": 0.951, "300 K": 1.04, "400 K": 1.15, "500 K": 1.23, "600 K": 1.27}}, "dielectric_response": {"method": "Perturbation theory in r²SCAN+rVV10 by our DFT code, on a shifted 2×2×2 mesh, with the ions' part from the harmonic modes at Γ. One soft mode can dominate that part in a cell.", "known_error": "These weren't themselves checked against measurements. In 356 oxide cells both constants were a median 2% above those of a method in VASP, whose static constant erred by about 25% against measured oxides. That one was 1.6 to 1.8 times too high for five of nine films with much La or Zr, and only 0.4 to 0.6 of the four highest measured constants, those of Nb₂O₅, SrTa₂O₆, LaLuO₃ and a bismuth borate.", "electronic_dielectric_constant": 2.54, "static_dielectric_constant": 5.28, "mean_born_charges_e": {"Mg": 2.0, "N": -2.05, "O": -1.72, "Si": 3.25}}, "run_times": ["r²SCAN+rVV10 relaxation, perturbation theory with a field and Allen–Feldman sums in our DFT code (97 atoms): 283 s on 16 vCPUs (AMD EPYC)."]}